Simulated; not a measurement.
{"formula": "Ti4NbGa3", "space_group": "I4/mcm", "property": "electric field gradients and quadrupole couplings", "method": {"name": "r²SCAN", "program": "dft", "known_error": "In our tests on 74 crystals, none a known magnet or with a U, 83 quadrupole couplings lay typically 10% from the measured ones, but small ones can be far off, and in four salts with nearly degenerate d orbitals Fe's Mössbauer splittings were mostly 1.6 to 3 times too large."}, "notes": ["The gradients are for atoms at rest. Vzz is the tensor's principal value of largest size. A coupling is the size of eQVzz/h, for the isotope's tabulated quadrupole moment Q (Stone, IAEA, INDC(NDS)-0833, 2021). A site's number counts its element's sites in the structure's order.", "The gradients are those of the magnetic state, whose order, uneven filling of the orbitals or slight distortion can give a site a gradient or an asymmetry that the structure's symmetry forbids. Where it makes a site's atoms differ, the largest is given. An NQR line leaves out the hyperfine field of that order, which would split it.", "The remaining notes are on the crystal's structure and ground state.", "r²SCAN can give a metal moments that are too large, or that the real one lacks, and can choose the wrong order."], "caution": "Some of these results are doubtful; see the notes after them.", "structure": {"cell": {"a": 10.201, "c": 5.046}, "sites": [["Ti", "16k", 0.0761, 0.2231, 0], ["Nb", "4b", 0, 0.5, 0.25], ["Ga", "4a", 0, 0, 0.25], ["Ga", "8h", 0.1669, 0.6669, 0]], "relaxed_in": "r²SCAN", "starting_structure": "a guess, made by putting other elements into another crystal's structure, and relaxing or resizing it with learned potentials"}, "values": {"sites": {"Ti": {"Vzz_1e21_V_per_m2": -0.66, "asymmetry": 0.69, "isotope": "49Ti", "quadrupole_coupling_size_MHz": 3.93, "highest_NQR_line_MHz": 0.799}, "Nb": {"Vzz_1e21_V_per_m2": 16.7, "asymmetry": 0.0, "isotope": "93Nb", "quadrupole_coupling_size_MHz": 129, "highest_NQR_line_MHz": 21.5}, "Ga1": {"Vzz_1e21_V_per_m2": 4.83, "asymmetry": 0.0, "Vzz_axis": "along c (towards a neighbouring Ga)", "isotope": "69Ga", "quadrupole_coupling_size_MHz": 20.0, "highest_NQR_line_MHz": 9.98}, "Ga2": {"Vzz_1e21_V_per_m2": 3.18, "asymmetry": 0.49, "Vzz_axis": "along c", "isotope": "69Ga", "quadrupole_coupling_size_MHz": 13.1, "highest_NQR_line_MHz": 6.83}}}, "ground_state": {"method": "r²SCAN", "program": "dft", "energy_above_hull_meV_per_atom": 11, "magnetic_order": "ferromagnetic", "kind_of_order_is_decided_in_this_method": false}, "notes_on_the_results": {"notes": ["By Löwdin's projections, Ga1's p orbital along the axis of Vzz holds 0.77 electrons, and the two across it 0.99 each on average; Ga2's p orbital along the axis of Vzz holds 0.91 electrons, and the two across it 0.92 each on average. These counts move charge from anions to cations, so they compare only between sites with like neighbours, and to about 0.03 electron. In our tests such counts followed large changes of a gradient, but not always those of about 10%.", "At Ti and Nb, a coarser mesh of k-points may change the gradient by up to a quarter, or by 0.04 × 10²¹ V/m² where it is small.", "The remaining notes are on the crystal's structure and ground state.", "The magnetic order is undecided, since the lowest states are too close to rank with confidence."]}, "run_times": {"this_property": ["r²SCAN single point with electric field gradients, 2 runs (16 atoms, spin-polarised): 33 s (360 k-points) and 82 s (1,029 k-points) on 16 vCPUs (Intel Xeon).", "r²SCAN single point (16 atoms, 360 k-points, spin-polarised): 74 s on 16 vCPUs (Intel Xeon).", "Together these used 50 vCPU-minutes."]}}